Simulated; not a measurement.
{"formula": "Rb2S", "space_group": "Fm-3m", "property": "relaxed structure and ground state", "method": {"name": "LAK", "program": "VASP 6.6.1", "in_general": "The crystal is relaxed with density functional theory in VASP, a plane-wave PAW code, using LAK, a meta-GGA functional, with spin. DFT starts from a learned potential's guess (PET-MAD or PET-OMat) where that lies near the starting structure, and from the starting structure too where the guess goes far. A few collinear magnetic orders are tried wherever a moment survives, and the relaxation keeps the starting symmetry unless such an order lowers it. All this is at 0 K, for perfectly ordered crystals, without zero-point energy, spin–orbit coupling, a Hubbard U or long-range dispersion forces. VASP gives the energies, forces and stresses, and our own optimiser moves the atoms and the cell, with the stress corrected for the finite cutoff."}, "structure": {"cell": {"a": 7.743}, "sites": [["Rb", "8c", 0.25, 0.25, 0.25], ["S", "4a", 0, 0, 0]], "relaxed_in": "LAK", "starting_structure": "a measured one from the Crystallography Open Database", "before_relaxation": {"space_group": "Fm-3m", "cell": {"a": 7.65}, "sites": [["Rb", "8c", 0.25, 0.25, 0.25], ["S", "4a", 0, 0, 0]]}}, "values": {"volume_Å3_per_atom": 38.68, "density_g_per_cm3": 2.9, "formation_energy_eV_per_atom": -1.24, "band_gap_eV": 2.25, "least_direct_gap_eV": 2.62, "magnetic_order": "none"}, "measured": ["Measured at an unlisted temperature: a = 7.650 Å (Wyckoff, Crystal Structures, volume 1, 1963; COD 9009068). The relaxed volume is 3.7% larger."], "notes_on_the_results": {"notes": ["Relaxed Rb₂S: space group Fm-3m, 3 atoms in the primitive cell, 38.68 Å³ per atom, 2.90 g/cm³", "Neighbours: Rb has 4 S at 3.35 Å [RbS₄ tetrahedron]. S has 8 Rb at 3.35 Å [SRb₈ cube]. The shortest Rb–Rb distance is 3.87 Å.", "Formation energy: −1.240 eV per atom, from bcc Rb (space group Im-3m) and orthorhombic S₈ (space group Fddd).", "Magnetism: no moments survive from a start with parallel spins.", "Band gap (LAK): 2.25 eV, indirect, from X to Γ. The least direct gap is 2.62 eV, at Γ."]}, "run_times": {"this_calculation": ["VASP, LAK single point (3 atoms, 4×4×4 k-mesh, spin-polarised, light settings): 38 s on 4 vCPUs (Intel Xeon).", "The learned potential PET-OMat, finite-difference Hessian to precondition DFT's relaxation, 2 runs (3 atoms): 7 s each on 4 vCPUs (Intel Xeon).", "VASP, LAK relaxation, 2 runs (3 atoms, 3 steps): 88 s (4×4×4 k-mesh) and 1.7 min (6×6×6 k-mesh) on 4 vCPUs (Intel Xeon).", "VASP, LAK single point with band energies (3 atoms, 5×5×5 k-mesh, bands at 38 k-points): 84 s on 4 vCPUs (Intel Xeon).", "Together these used 22 vCPU-minutes."]}}